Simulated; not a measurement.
{"formula": "KOsH2Cl8", "space_group": "P-1", "property": "effective masses", "method": {"name": "r²SCAN+rVV10 without spin–orbit coupling or phonons, as the bare bands' conductivity masses, averaged over each edge's carriers at 300 K", "program": "The DFT code and BoltzTraP2 26.3.1"}, "notes": ["A carrier's mass is the harmonic mean over directions.", "The distance to the next band is the least at one k-point, among the states within 0.1 eV of the edge.", "Spin–orbit coupling on its heavy atoms can change the masses markedly.", "The moments are held in their order, which a real crystal may have lost at 300 K. Another order, even of nearly the same energy, can halve or double a heavy mass.", "Values are capped at 50 mₑ. A heavier mass is only rough, and the interpolation's noise can make it far too light.", "The remaining notes are on the crystal's structure and ground state.", "Without a U, the gap in r²SCAN+rVV10 of a compound with moments on an open d shell can be several times too narrow.", "With spin–orbit coupling a gap in r²SCAN+rVV10 is usually too narrow, so it needn't be nearer the real one than the gap without.", "The magnetic orders were compared without spin–orbit coupling, which is strong on Os, and can change which is lowest.", "r²SCAN+rVV10 can choose the wrong magnetic order, or give one to a crystal that really has none."], "caution": "Some of these results are doubtful; see the notes after them.", "structure": {"cell": {"a": 6.13, "b": 7.307, "c": 6.286, "alpha": 86.89, "beta": 97.17, "gamma": 101.49}, "sites": [["K", "1a", 0, 0, 0], ["Os", "1e", 0.5, 0.5, 0], ["H", "2i", 0.3692, 0.8068, 0.6025], ["Cl", "2i", 0.2026, 0.8955, 0.5595], ["Cl", "2i", 0.1542, 0.4308, 0.8033], ["Cl", "2i", 0.4181, 0.7707, 0.1121], ["Cl", "2i", 0.3528, 0.3361, 0.2939]], "relaxed_in": "r²SCAN+rVV10", "starting_structure": "a calculated one from the Alexandria database"}, "values": {"electron_mass_mₑ": 42, "electron_masses_by_direction_mₑ": {"at 16° from [1−11]": 33, "at 20° from [110]": 42, "at 17° from [10−1]": "over 50"}, "electron_density_of_states_mass_mₑ": 18, "effective_density_of_conduction_states_at_300_K_per_cm3": 1.9e+21, "distance_to_the_next_conduction_band_of_its_spin_eV": 0.0, "hole_mass_mₑ": 6.4, "hole_masses_by_direction_mₑ": {"at 4° from a": 2.6, "at 20° from c": 16, "at 20° from the normal to the ac plane": "over 50"}, "hole_density_of_states_mass_mₑ": 6.9, "effective_density_of_valence_states_at_300_K_per_cm3": 4.6e+20, "distance_to_the_next_valence_band_of_its_spin_eV": 0.06}, "ground_state": {"method": "r²SCAN+rVV10", "program": "dft", "energy_above_hull_meV_per_atom": 12, "magnetic_order": "antiferromagnetic"}, "notes_on_the_results": {"notes": ["Electrons: 32.6 mₑ at 16° from [1−11], 41.7 at 20° from [110] and 57 at 17° from [10−1], with a harmonic mean of 41.5. Their density-of-states mass, with all bands and valleys, is 18.1 mₑ. At the edge's own wavevector, the next band of its spin lies 0.04 eV higher. Among the states within 0.1 eV of the edge, that vertical distance falls to zero.", "Holes: 2.60 mₑ at 4° from a, 15.8 at 20° from c and 59 at 20° from the normal to the ac plane, with a harmonic mean of 6.45. Their density-of-states mass, with all bands and valleys, is 6.90 mₑ. At the edge's own wavevector, the next band of its spin lies 0.16 eV lower. Among the states within 0.1 eV of the edge, that vertical distance falls to about 0.06 eV.", "The gap of these bands, 1.33 eV, is well under HSE06's, 2.32, so their edges may be other states than the real ones, or have other shapes.", "The magnetic cell is twice as large as the crystal's primitive cell. That folds the bands, so the next band can be the same one, brought from another wavevector.", "The remaining notes are on the crystal's structure and ground state.", "The crystal's relaxation moved far from the starting structure.", "The crystal's strongest bonds, judged by their lengths, formed layers before its relaxation, and now form a three-dimensional network."], "on_the_method": {"known_error": "We have no test on magnets or on bands as narrow as its electrons' and holes', whose masses depend strongly on the functional, and whose real carriers often hop as small polarons."}}, "run_times": {"this_property": ["r²SCAN+rVV10 single point with band energies, 5 runs (24 atoms, 80 k-points, spin-polarised): from 37 s (bands at 51 k-points) to 3.0 min (bands at 320 k-points) on 16 vCPUs (Intel Xeon), summing to 7.5 min.", "BoltzTraP2, band interpolation and Boltzmann transport (24 atoms, 14 bands, 440 irreducible k-points): 6 s on 4 vCPUs (Intel Xeon).", "Together these used 2.0 vCPU-hours."]}}